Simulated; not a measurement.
{"material": "amorphous In₃₉Sn₃₅Ga₂₆ oxide", "family": "amorphous oxide semiconductors", "design": {"base": "Ga", "second": "Sn", "second_percent": 35, "third": "In", "third_percent": 39, "fourth": null, "fourth_percent": 0}, "nominal_atomic_percent": {"Ga": 9.72, "In": 14.58, "O": 62.62, "Sn": 13.08}, "method": "One cell of this glass, which learned potentials quenched from the melt and DFT then relaxed. One cell's values scatter about the glass's. Springs kept the hot anions from pairing. So fast a quench leaves more disorder than a real glass has, and the composition may really crystallise or unmix. VASP then calculated the cells in r²SCAN+rVV10 at one k-point, without spin. A cell counts as relaxed if no force is over 0.15 eV/Å. A learned potential proposes how the ions follow a strain or a field, and directions in which it slides are pinned. That can leave one cell's modulus a fifth too high. The moduli are Voigt's averages, an upper bound. Neighbours are counted within 1.32 times the cation's usual distance to its three nearest anions, and their means are over the cations. The mean bond length averages each kind of bond's median. The formation energy is from the elements' crystals and molecules, whose runs had their own cutoff and k-meshes, with no correction. The electrons' responses are plain r²SCAN's. The spectrum is of independent electrons on a finer mesh, with the empty bands raised by HSE06's shift. Tauc's line is fitted where α is 30,000 to 200,000 per cm, and no gap is given where it ends well below the cells' lowest transitions. The index is at 633 nm, from ε∞ in a finite field, with that spectrum's dispersion.", "check_against_measurements": {"summary": "Against measurements on dense films and bulk glasses of oxides and oxynitrides, this method's mean error, and its root-mean-square error in a change, were: density 1% low and 5% (45 cases); Young's modulus 18% low and 21% (29 cases); index 1% high and 3% (34 cases); dielectric constant κ 3% low and 37% (76 cases); Tauc gap 13% low and 23% (31 cases, and 1 with no value). Over amorphous materials of all sorts, they were 1% high and 2% for 50 bond lengths, and 1% high and 13% for 53 coordination numbers. No formation energy or thermal conductivity was compared.", "properties": {"density": {"bar": "met", "least_change_taken_as_resolved": "12%"}, "Young's modulus": {"bar": "missed, with an error in a change of 21% (23% among films), against a bar of 11% and 64% for predicting no change", "least_change_taken_as_resolved": "26%"}, "refractive index": {"bar": "missed, with an error in a change of 4.1% among films, against a bar of 3.5% and 19% for predicting no change", "least_change_taken_as_resolved": "7%"}, "dielectric constant κ": {"bar": "missed, with an error in a change of 37% (45% among films), against a bar of 15% and 90% for predicting no change", "least_change_taken_as_resolved": "57%"}, "mean bond length": {"bar": "missed, with an error in a change of 2.7% among films, against a bar of 2% and 22% for predicting no change", "least_change_taken_as_resolved": "4%"}, "mean coordination number": {"bar": "missed, with an error in a change of 13% (15% among films), against a bar of 10% and 69% for predicting no change", "least_change_taken_as_resolved": "17%"}}}, "atoms_in_the_cell": {"Ga": 10, "In": 14, "O": 62, "Sn": 13}, "density_g_per_cm3": 6.507, "youngs_modulus_gpa": 123.783, "mean_coordination": 5.514, "mean_bond_length_angstrom": 2.072, "formation_energy_ev_per_atom": -1.828, "bulk_modulus_gpa": 121.396, "shear_modulus_gpa": 46.533, "failures": [], "structure_from_the_learned_potential": {"cubic_cell_side_angstrom": 10.737, "positions_angstrom": {"Ga": [[3.718, 4.804, 0.59], [7.988, 5.049, 6.222], [7.557, 7.275, 3.836], [0.852, 1.83, 7.577], [9.79, 7.196, 10.386], [7.43, 5.642, 1.052], [2.736, 6.982, 8.521], [9.357, 8.755, 2.242], [4.449, 6.937, 2.858], [6.167, 5.562, 9.076]], "In": [[0.53, 4.243, 4.781], [7.856, 8.351, 7.013], [3.841, 0.792, 10.134], [1.026, 10.53, 1.87], [10.55, 5.948, 7.656], [6.29, 2.568, 0.695], [2.545, 8.129, 0.799], [6.182, 4.349, 3.613], [3.368, 2.408, 2.437], [0.387, 5.346, 1.294], [9.118, 2.206, 2.147], [8.888, 3.495, 9.547], [0.939, 2.597, 10.575], [3.247, 9.73, 4.166]], "O": [[4.38, 4.881, 9.59], [9.075, 6.529, 1.29], [4.464, 8.683, 1.987], [5.266, 10.35, 3.957], [4.827, 3.83, 1.695], [0.027, 2.922, 8.76], [6.704, 4.569, 7.561], [7.143, 2.998, 5.353], [4.542, 10.106, 8.776], [1.944, 8.503, 7.825], [4.427, 3.335, 6.958], [2.176, 3.808, 1.058], [2.697, 2.443, 9.371], [2.315, 3.305, 4.089], [7.485, 8.794, 2.665], [2.324, 10.162, 0.205], [0.036, 1.327, 1.095], [1.675, 0.263, 8.128], [5.6, 0.985, 6.465], [8.227, 0.458, 5.265], [10.02, 3.72, 0.716], [6.323, 6.331, 2.455], [9.692, 9.296, 6.632], [0.75, 8.468, 2.265], [10.123, 7.873, 8.722], [7.525, 3.805, 2.062], [3.332, 6.285, 1.536], [7.738, 5.509, 4.478], [8.151, 1.649, 0.094], [8.699, 6.548, 6.895], [9.509, 5.506, 9.416], [7.099, 1.099, 2.651], [6.601, 6.876, 10.362], [7.071, 4.385, 10.332], [4.885, 2.519, 4.089], [6.627, 7.931, 5.341], [3.607, 6.008, 7.186], [2.928, 7.673, 3.856], [9.948, 0.225, 9.099], [0.588, 5.665, 3.259], [1.126, 9.332, 4.935], [0.828, 6.157, 5.804], [9.675, 4.135, 6.386], [4.077, 8.782, 6.017], [6.441, 9.934, 0.167], [4.745, 1.088, 1.261], [2.968, 0.528, 5.767], [7.348, 9.44, 8.664], [2.516, 0.592, 3.031], [5.922, 7.241, 7.89], [0.906, 6.93, 0.085], [9.835, 10.542, 2.961], [9.327, 9.053, 0.39], [3.815, 7.696, 9.83], [1.856, 3.177, 6.725], [5.54, 2.05, 9.456], [9.491, 8.012, 4.042], [4.781, 5.822, 4.442], [9.845, 2.777, 4.051], [8.172, 2.245, 7.847], [1.67, 5.462, 8.753], [10.635, 1.132, 6.152]], "Sn": [[8.997, 2.276, 5.885], [0.208, 9.549, 8.195], [0.895, 7.433, 4.175], [3.397, 2.435, 5.498], [3.263, 10.014, 7.289], [10.024, 10.184, 4.906], [8.325, 10.502, 10.11], [3.061, 4.127, 8.187], [5.968, 10.076, 2.109], [4.934, 6.996, 6.061], [5.694, 8.524, 9.559], [6.393, 1.117, 4.618], [6.193, 2.494, 7.62]]}}, "structure_relaxed_by_dft": {"cubic_cell_side_angstrom": 10.729, "positions_angstrom": {"Ga": [[3.726, 4.801, 0.59], [7.971, 5.043, 6.217], [7.559, 7.266, 3.833], [0.847, 1.835, 7.583], [9.783, 7.204, 10.379], [7.434, 5.649, 1.057], [2.727, 6.98, 8.528], [9.354, 8.72, 2.233], [4.437, 6.916, 2.869], [6.164, 5.568, 9.074]], "In": [[0.52, 4.241, 4.781], [7.858, 8.362, 6.993], [3.821, 0.793, 10.123], [1.004, 10.518, 1.867], [10.531, 5.941, 7.662], [6.282, 2.56, 0.701], [2.553, 8.132, 0.8], [6.178, 4.331, 3.611], [3.362, 2.401, 2.427], [0.415, 5.349, 1.293], [9.113, 2.219, 2.145], [8.873, 3.503, 9.548], [0.931, 2.589, 10.57], [3.241, 9.718, 4.15]], "O": [[4.377, 4.882, 9.578], [9.076, 6.558, 1.318], [4.454, 8.678, 1.992], [5.262, 10.331, 3.955], [4.832, 3.827, 1.708], [0.015, 2.937, 8.758], [6.689, 4.558, 7.556], [7.133, 2.986, 5.345], [4.551, 10.098, 8.779], [1.967, 8.505, 7.801], [4.415, 3.305, 6.951], [2.184, 3.791, 1.048], [2.683, 2.449, 9.345], [2.305, 3.327, 4.061], [7.478, 8.784, 2.654], [2.305, 10.163, 0.196], [0.002, 1.305, 1.065], [1.703, 0.274, 8.115], [5.623, 0.94, 6.491], [8.218, 0.445, 5.259], [10.02, 3.728, 0.728], [6.303, 6.323, 2.457], [9.698, 9.297, 6.626], [0.756, 8.447, 2.267], [10.14, 7.871, 8.706], [7.532, 3.806, 2.065], [3.313, 6.277, 1.54], [7.742, 5.494, 4.465], [8.142, 1.66, 0.08], [8.682, 6.548, 6.897], [9.469, 5.521, 9.422], [7.089, 1.106, 2.649], [6.61, 6.889, 10.367], [7.055, 4.383, 10.333], [4.872, 2.506, 4.094], [6.62, 7.916, 5.335], [3.601, 5.994, 7.184], [2.928, 7.648, 3.874], [9.963, 0.233, 9.071], [0.569, 5.662, 3.262], [1.135, 9.33, 4.937], [0.821, 6.153, 5.809], [9.661, 4.126, 6.386], [4.089, 8.776, 6.006], [6.449, 9.937, 0.169], [4.728, 1.085, 1.259], [2.99, 0.536, 5.748], [7.356, 9.441, 8.654], [2.488, 0.599, 3.032], [5.914, 7.232, 7.892], [0.916, 6.937, 0.077], [9.82, 10.529, 2.955], [9.338, 9.061, 0.377], [3.822, 7.699, 9.831], [1.839, 3.194, 6.709], [5.52, 2.047, 9.456], [9.484, 8.006, 4.056], [4.776, 5.789, 4.459], [9.843, 2.765, 4.051], [8.164, 2.228, 7.847], [1.657, 5.453, 8.751], [10.643, 1.132, 6.132]], "Sn": [[8.988, 2.263, 5.889], [0.236, 9.544, 8.176], [0.894, 7.423, 4.186], [3.363, 2.45, 5.478], [3.293, 10.022, 7.273], [10.023, 10.18, 4.899], [8.337, 10.51, 10.088], [3.055, 4.13, 8.174], [5.966, 10.07, 2.105], [4.93, 6.983, 6.061], [5.704, 8.526, 9.557], [6.379, 1.107, 4.626], [6.183, 2.479, 7.623]]}}, "run_times": ["melt and quench on the learned potential PET-MAD-S 1.6 (with VASP's single points, to correct its pressure), 6 runs (99 atoms): 2,706 to 3,963 s each on 16 vCPUs (AMD EPYC).", "r²SCAN+rVV10 relaxation in VASP, 6 runs (99 atoms): 808 to 6,220 s each on 16 vCPUs (AMD EPYC).", "r²SCAN response to a field in VASP, 4 runs (99 atoms): 2,275 to 2,757 s each on 16 vCPUs (AMD EPYC).", "r²SCAN+rVV10 force constants in VASP, 4 runs (99 atoms): 1,350 to 1,923 s each on 16 vCPUs (AMD EPYC).", "r²SCAN+rVV10 elastic constants in VASP, 6 runs (99 atoms): 2,040 to 3,150 s each on 16 vCPUs (AMD EPYC).", "HSE06 levels in VASP, 4 runs (99 atoms): 238 to 502 s each on 16 vCPUs (AMD EPYC, Intel Xeon).", "r²SCAN optical spectrum in VASP, 4 runs (99 atoms): 1,304 to 2,992 s each on 16 vCPUs (AMD EPYC)."]}